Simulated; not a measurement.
{"formula": "ScTaPd14", "space_group": "P4/mmm", "property": "relaxed structure and formation energy", "method": {"name": "r²SCAN", "program": "dft", "known_error": "On alloys and other crystals with few anions or none in our tests, it missed measured formation enthalpies by 0.05 eV per atom and volumes by 1.5% on average. Its competing phases and elements may have used any of our builds. Put on one zero, their energies agreed within 0.13 meV per atom in nine of ten, but about one magnetic run in fifty ended in another state."}, "notes": ["A learned potential took the relaxation's first steps, and DFT finished it. No distortion of lower symmetry was looked for, except any that an order of spins or orbitals brings, so the crystal may be unstable against one.", "The values with spin–orbit coupling rest on a further run, with no atom moved. All the others leave it out.", "The hull is built from a list of measured and predicted phases of these elements, in the same method. Most of those were relaxed by a learned potential and then loosely by DFT, which in a few left the potential's cell as it was.", "In our tests the cohesive energies of 22 transition metals missed by 0.4 eV per atom on average, and a compound carries its elements' errors in proportion.", "The states at the Fermi level are averaged over about 0.1 eV.", "A label such as Pd1 counts that element's sites, in the structure's order.", "The formation energy is relative to hcp Sc (ferromagnetic in r²SCAN, unlike the real metal; the moments lower that metal by about 40 meV per Sc atom), bcc Ta and fcc Pd (ferromagnetic in r²SCAN, unlike the real metal; the moments lower that metal by about 10 meV per Pd atom).", "Our list of phases has no other structure of this formula, so none was compared."], "structure": {"cell": {"a": 5.571, "c": 7.838}, "sites": [["Sc", "1a", 0, 0, 0], ["Ta", "1c", 0.5, 0.5, 0], ["Pd", "1b", 0, 0, 0.5], ["Pd", "1d", 0.5, 0.5, 0.5], ["Pd", "2e", 0, 0.5, 0.5], ["Pd", "2f", 0, 0.5, 0], ["Pd", "8r", 0.2529, 0.2529, 0.2453]], "relaxed_in": "r²SCAN", "before_relaxation": {"source": "a calculated one from the Alexandria database", "space_group": "P4/mmm", "cell": {"a": 5.642, "c": 7.863}, "sites": [["Sc", "1a", 0, 0, 0], ["Ta", "1c", 0.5, 0.5, 0], ["Pd", "1b", 0, 0, 0.5], ["Pd", "1d", 0.5, 0.5, 0.5], ["Pd", "2e", 0, 0.5, 0.5], ["Pd", "2f", 0, 0.5, 0], ["Pd", "8r", 0.253, 0.253, 0.2457]]}}, "values": {"formation_energy_eV_per_atom": -0.379, "energy_above_hull_meV_per_atom": 35, "cohesive_energy_eV_per_atom": 4.72, "band_gap_eV": 0.0, "states_at_fermi_level_per_eV_per_atom": 0.88, "unenhanced_sommerfeld_coefficient_mJ_per_K2_per_mol_of_atoms": 2.08, "density_g_per_cm3": 11.71, "volume_Å3_per_atom": 15.2, "magnetic_order": "none", "formation_energy_with_spin_orbit_eV_per_atom": -0.378, "band_gap_with_spin_orbit_eV": 0.0, "states_at_fermi_level_with_spin_orbit_per_eV_per_atom": 0.89, "dimensions_of_bonding": 3, "is_polar": false, "nearest_neighbours_Å": {"Ta–Pd": 2.74, "Pd–Pd": 2.75, "Sc–Pd": 2.77}, "neighbours": {"Sc": "12 Pd (8 at 2.77 and 4 at 2.79 Å) [cuboctahedron]", "Ta": "12 Pd (8 at 2.74 and 4 at 2.79 Å) [cuboctahedron]", "Pd1, Pd2 and Pd3": "12 Pd at 2.79 to 2.82 Å [cuboctahedron]", "Pd4": "8 Pd at 2.75 Å, 2 Sc at 2.79 Å and 2 Ta at 2.79 Å [cuboctahedron]", "Pd5": "1 Ta at 2.74 Å, 10 Pd at 2.75 to 2.82 Å and 1 Sc at 2.77 Å [cuboctahedron]"}, "shortest_distances_of_other_pairs_Å": {"Sc–Ta": 3.94}, "lowest_mixture_of_other_formulas": [{"formula": "TaPd8", "space_group": "I4/mmm", "share_of_atoms": 0.562, "formation_energy_eV_per_atom": -0.328, "structure_is_from": "OQMD"}, {"formula": "ScPd5", "space_group": "Cmmm", "share_of_atoms": 0.25, "formation_energy_eV_per_atom": -0.607, "structure_is_from": "OQMD"}, {"formula": "ScPd8", "space_group": "I4/mmm", "share_of_atoms": 0.188, "formation_energy_eV_per_atom": -0.417, "structure_is_from": "Alexandria"}], "energy_above_that_mixture_meV_per_atom": 35}, "notes_on_the_results": {"notes": ["No lower state came from starting with parallel or opposed spins."]}, "run_times": {"relaxation_and_ground_state": ["The learned potential PET-MAD, first guess at the structure, which DFT may not use (16 atoms): 13 s on 4 vCPUs (AMD EPYC).", "r²SCAN single point, 17 runs (16 atoms): from 12 s (36 k-points, spin-polarised) to 45 s (150 k-points, spin-polarised, light settings) on 4 vCPUs, summing to 7.5 min.", "r²SCAN single point, 4 runs: from 18 s (16 atoms, 150 k-points, spin-polarised, light settings) to 38 s (32 atoms, 100 k-points, spin-polarised, light settings) on 16 vCPUs (Intel Xeon), summing to 1.7 min.", "r²SCAN relaxation (16 atoms, 150 k-points, 4 steps): 13 s on 16 vCPUs (Intel Xeon).", "r²SCAN single point with band energies (16 atoms, 245 k-points, bands at 100 k-points): 20 s on 16 vCPUs (Intel Xeon).", "r²SCAN single point with density of states (16 atoms, 72 k-points, 576-point k-mesh for the density of states): 10 s on 16 vCPUs (Intel Xeon).", "r²SCAN+SOC single point with density of states (16 atoms, 72 k-points, 576-point k-mesh for the density of states): 32 s on 16 vCPUs (Intel Xeon).", "Together these used 78 vCPU-minutes."]}}